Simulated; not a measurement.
{"formula": "Ag2SnTe3", "space_group": "Imm2", "property": "orbital make-up of the electronic states", "method": {"name": "r²SCAN+rVV10, with Löwdin's projections of the states", "program": "our DFT code", "known_error": "In our tests on 61 crystals, our DFT code and VASP agreed within 0.05 eV on a centre and 1 point on a share nine times in ten, but another choice of orbitals often changes a share by 10 to 60% of itself, and typically moves a centre by 0.1 eV, or by 0.3 for an early metal's d and 0.7 for a metal's p."}, "notes": ["Our DFT code projects the states on free atoms' orbitals, made orthogonal by Löwdin's method, and our own script averages over energy, so counts and shares are approximate.", "A shell's centre is the mean energy of the middle 80% of its filled states, over all its element's atoms, and its marks are the means around their 10% and 90% points. Its count includes its share of the bonds, so a formally empty shell has one too.", "Energies are from the Fermi level, and states are counted down to −12 eV, or −17 for Sn 5s, Sn 5p, Te 5s and Te 5p. A shell may have gaps between its marks, so its centre is a mean and needn't be a level. Weight in a distant band can pull a mark far out, and the centre too.", "Densities of states are of both spins, and are converged to about 5%, except beside narrow peaks and in dips. Those at the Fermi level are averaged over about 0.1 eV, so beside a steep edge they take in its tail.", "The rest of the states lies in shells that aren't named, such as most elements' outer s, or in no orbital, as between the atoms. Most metals' empty p shells aren't projected on, so their neighbours' counts and shares take in part of that weight.", "These states are calculated without spin–orbit coupling, which would split Sn 5p and Te 5p.", "The remaining notes are on the crystal's structure and ground state.", "r²SCAN+rVV10 puts Cu's and Ag's filled d levels too high, so such a compound's gap is typically 0.6 to 1.1 eV too narrow, and can close."], "values": {"filled_shells": {"Ag 4d": {"electrons_per_atom": 9.9, "centre_eV": -4.22, "lower_mark_eV": -4.9, "upper_mark_eV": -2.5}, "Sn 5s": {"electrons_per_atom": 1.4, "centre_eV": -8.34, "lower_mark_eV": -12.4, "upper_mark_eV": -5.2}, "Sn 5p": {"electrons_per_atom": 2.2, "centre_eV": null, "lower_mark_eV": null, "upper_mark_eV": -1.9}, "Te 5s": {"electrons_per_atom": 1.8, "centre_eV": -11.58, "lower_mark_eV": -12.4, "upper_mark_eV": -7.3}, "Te 5p": {"electrons_per_atom": 4.5, "centre_eV": -2.95, "lower_mark_eV": -5.4, "upper_mark_eV": -0.8}}, "states_at_the_fermi_level_per_eV_per_atom": 0.089, "mean_states_per_eV_per_atom_in_ranges_from_the_fermi_level": {"−1.5 to 0 eV": 0.51, "−0.3 to 0 eV": 0.13, "0 to 0.3 eV": 0.091, "0 to 1.5 eV": 0.22}, "shares_at_the_fermi_level_percent": {"Te 5p": 67, "Ag 4d": 14, "Sn 5p": 7, "Sn 5s": 6, "Te 5s": 2, "the rest": 4}, "states_at_the_fermi_level_per_eV_per_atom_of_its_element": {"Ag 4d": 0.037, "Sn 5s": 0.034, "Sn 5p": 0.035, "Te 5s": 0.004, "Te 5p": 0.12}}, "structure": {"cell": {"a": 4.559, "b": 13.509, "c": 6.414}, "sites": [["Ag", "4d", 0, 0.3336, 0], ["Sn", "2a", 0, 0, 0.0315], ["Te", "2b", 0, 0.5, 0.2583], ["Te", "4d", 0, 0.1709, 0.2625]], "relaxed_in": "r²SCAN+rVV10", "starting_structure": "a calculated one, made by putting other elements into a structure from the Materials Project or the Crystallography Open Database and relaxing it with the learned potential PET-OMat"}, "ground_state": {"method": "r²SCAN+rVV10", "program": "our DFT code", "energy_above_hull_meV_per_atom": 41, "magnetic_order": "none"}, "notes_on_the_results": {"notes": ["Part of Sn 5p lies far down, among the s bands, which pull its lower mark down to −11.6 eV, and can pull its centre too, which comes out at −4.64 eV, so neither is given as a value.", "Within 1.5 eV of the Fermi level the density of states, per eV and atom and averaged over about 0.1 eV, is highest (0.85) at −1.05 eV. It stays above half of that from −2.43 to −0.53 eV. Within 1.5 eV of the Fermi level it is lowest (0.000) at the upper end of that range."]}, "run_times": {"this_property": ["Our DFT code, r²SCAN+rVV10 single point with density of states (6 atoms, 8×8×8 k-mesh, 15×15×15 k-mesh for the density of states): 48 s on 16 vCPUs (AMD EPYC)."]}}